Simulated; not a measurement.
{"formula": "SrPbO3", "space_group": "Pnma", "property": "Seebeck coefficient against doping and temperature", "of": {"carriers": "electrons"}, "method": {"name": "Boltzmann equation at a constant relaxation time, on r²SCAN's bands with spin–orbit coupling", "program": "The DFT code and BoltzTraP2 26.3.1", "known_error": "In our tests on 18 doped crystals with gaps under 1 eV in r²SCAN, it missed 76 measured coefficients by 24 μV/K in the median, and nine in ten by under 100. Our checks add no k-points between the lines that a note describes, so a value can occasionally be off by several times what they show, above all where many bands cross near an edge, as in a supercell."}, "notes": ["Each mass is that of one parabolic band with as many electrons and the same conductivity or Seebeck coefficient. Those are of the electrons alone, and count the undoped crystal's own among them.", "The values without an axis are for grains of all orientations side by side.", "While one sign of carrier conducts, the coefficient depends on how the relaxation time changes with energy, and not on its length. The second set of values has scattering in proportion to the density of states, which in doped crystals missed measurements by more, nearly always falling short, and sometimes had the wrong sign.", "The highest power factor is sought among the dopings of 10¹⁷ to 10²¹ per cm³ that give the coefficient the carriers' own sign, and leave the Fermi level within 0.5 eV of the gap.", "Doping only moves the Fermi level in the static crystal's bands, which is crude at 10²¹ per cm³. Phonon drag and polarons are left out, and whether the crystal can be so doped or so heated isn't calculated."], "caution": "Some of these results are doubtful; see the notes after them.", "structure": {"cell": {"a": 6.013, "b": 8.355, "c": 5.876}, "sites": [["Sr", "4c", 0.0491, 0.25, 0.4875], ["Pb", "4a", 0, 0, 0], ["O", "4c", 0.4639, 0.25, 0.597], ["O", "8d", 0.2045, 0.5511, 0.7016]], "relaxed_in": "r²SCAN", "starting_structure": "a measured one from the Crystallography Open Database"}, "values": {"net_doping_per_cm3": [1e+18, 1e+19, 1e+20, 1e+21], "seebeck_coefficient_microvolt_per_K": {"300 K": [-426, -233, -80, null], "600 K": [-517, -321, -142, null], "900 K": [-488, -373, -187, null]}, "seebeck_coefficient_with_scattering_by_density_of_states_microvolt_per_K": {"300 K": [-381, -191, -54, null], "600 K": [-470, -275, -105, null], "900 K": [-504, -326, -146, null]}, "seebeck_coefficient_by_axis_microvolt_per_K": {"a": {"300 K": [-426, -233, -79, null], "600 K": [-515, -319, -140, null], "900 K": [-487, -370, -184, null]}, "b": {"300 K": [null, null, -80, null], "600 K": [-516, -320, -141, null], "900 K": [-492, -372, -187, null]}, "c": {"300 K": [-428, -235, -83, null], "600 K": [-521, -325, -147, null], "900 K": [-487, -378, -193, null]}}, "conductivity_over_relaxation_time_1e18_per_ohm_m_s": {"300 K": [0.048, 0.47, 4.6, null], "600 K": [0.046, 0.46, 4.5, null], "900 K": [0.058, 0.46, 4.5, null]}, "conductivity_over_relaxation_time_by_axis_1e18_per_ohm_m_s": {"a": {"300 K": [0.06, 0.59, 5.7, null], "600 K": [0.058, 0.57, 5.6, null], "900 K": [0.071, 0.56, 5.5, null]}, "b": {"300 K": [null, null, 4.4, null], "600 K": [0.045, 0.45, 4.3, null], "900 K": [0.055, 0.44, 4.3, null]}, "c": {"300 K": [0.037, 0.37, 3.7, null], "600 K": [0.037, 0.37, 3.7, null], "900 K": [0.047, 0.37, 3.7, null]}}, "undoped_seebeck_coefficient_microvolt_per_K": {"600 K": -348, "900 K": -312}, "undoped_seebeck_coefficient_with_scattering_by_density_of_states_microvolt_per_K": {"600 K": -827, "900 K": -564}, "undoped_seebeck_coefficient_by_axis_microvolt_per_K": {"a": {"600 K": -348, "900 K": -314}, "b": {"600 K": -393, "900 K": -328}, "c": {"600 K": -299, "900 K": -289}}, "undoped_conductivity_over_relaxation_time_1e18_per_ohm_m_s": {"600 K": 0.00063, "900 K": 0.029}, "undoped_conductivity_over_relaxation_time_by_axis_1e18_per_ohm_m_s": {"a": {"600 K": 0.00078, "900 K": 0.035}, "b": {"600 K": 0.00059, "900 K": 0.027}, "c": {"600 K": 0.00052, "900 K": 0.024}}, "undoped_carriers_of_each_sign_per_cm3": {"600 K": 9800000000000000.0, "900 K": 5e+17}, "fermi_level_above_the_conduction_band_bottom_eV": {"300 K": [-0.06, 0.0, 0.12, null], "600 K": [-0.18, -0.06, 0.11, null], "900 K": [-0.3, -0.14, 0.08, null]}, "conductivity_mass_in_electron_masses": {"300 K": [0.59, 0.59, 0.61, null], "600 K": [0.61, 0.61, 0.62, null], "900 K": [0.62, 0.62, 0.63, null]}, "seebeck_mass_in_electron_masses": {"300 K": [0.59, 0.59, 0.6, null], "600 K": [0.6, 0.6, 0.61, null], "900 K": [0.61, 0.61, 0.62, null]}, "highest_power_factor_over_relaxation_time_1e10_W_per_m_K2_s": {"300 K": 3.2, "600 K": 9.2, "900 K": 17}, "doping_at_that_power_factor_per_cm3": {"300 K": 4e+19, "600 K": 1e+20, "900 K": 3e+20}, "seebeck_coefficient_at_that_power_factor_microvolt_per_K": {"300 K": -132, "600 K": -130, "900 K": -123}, "gap_of_these_bands_eV": 0.99}, "ground_state": {"method": "r²SCAN", "program": "dft", "energy_above_hull_meV_per_atom": 0, "magnetic_order": "none"}, "notes_on_the_results": {"notes": ["The undoped crystal's own electrons and holes change the coefficient by 10 μV/K or more up to 10¹⁸ per cm³ at 900 K, and the second set's often at heavier doping and lower temperature too. Those values hang on the gap, and on giving electrons and holes the same relaxation time. r²SCAN usually makes a gap too narrow.", "The bands have a gap of 0.99 eV, against a gap of 1.00 eV without spin–orbit coupling.", "Within 0.3 eV of their bottom, the conduction bands have minima at Γ (one valley).", "The sums count the calculated bands' states within 1.2 eV of the band edges, with BoltzTraP2's limit on the Fermi function's argument (fd._FD_XMAX) set to 60. For the second set, our script finds the mean squared velocity at each energy in bins of 0.005 meV, on up to eight randomly shifted k-meshes.", "BoltzTraP2 interpolated the bands from 427 k-points that symmetry leaves distinct, and misses further points near the edges by about 1 meV. The crystal's lattice planes lie up to 8.4 Å apart, so each k-point near a band edge was put on a line of 16 across the zone, at right angles to those planes. As a check, the sums were repeated with lines of half as many, and with a Fourier series that is smoother from one line to the next, each time with other random shifts. That changes the given tables of Seebeck coefficients and conductivities by 5% or less, with a coefficient's size taken as at least 86 μV/K and at most 500. Any that it changes by over 5%, or doesn't give, is null, as is an axis's coefficient wherever its conductivity is. So is any mass or power factor that rests on one, or itself changes by over 10%, or whose best doping isn't settled.", "The undoped values hang on the gap, and the coefficient above all on the assumption that electrons and holes have the same relaxation time. At 600 K they hold only for a perfect crystal, since a real one's defects can outnumber so few carriers. At 300 K so few carriers cross the gap that they aren't given.", "A Seebeck coefficient is also null where the Fermi level would lie over 0.5 eV beyond the gap, which wasn't calculated.", "The remaining notes are on the crystal's structure and ground state.", "Learned potentials relaxed some other structures of this formula and put them higher, and DFT didn't calculate them, so one may still be lower.", "At its size, the gap in r²SCAN is typically 20 to 40% too narrow, by our tests, and can be under half the real one."]}, "run_times": {"this_property": ["r²SCAN+SOC single point with band energies, 3 runs (20 atoms, 36 k-points): from 19 s (bands at 14 k-points) to 85 s (bands at 109 k-points) on 16 vCPUs (Intel Xeon), summing to 2.8 min.", "r²SCAN+SOC single point with band energies, 2 runs (20 atoms, 36 k-points, bands at 153 k-points): 97 s to 1.7 min each on 16 vCPUs (Intel Xeon).", "BoltzTraP2, band interpolation and Boltzmann transport, 3 runs (20 atoms, 20 bands): from 14 s (427 irreducible k-points) to 16 s (263 irreducible k-points) on 4 vCPUs (AMD EPYC), summing to 46 s.", "BoltzTraP2, band interpolation and search for valleys (20 atoms, 20 bands, 127 irreducible k-points): 2 s on 4 vCPUs (AMD EPYC).", "Together these used 1.7 vCPU-hours."]}}